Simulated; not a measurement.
{"formula": "Tl2MgF4", "space_group": "I4/mmm", "property": "band gap", "method": {"name": "HSE06, without phonons or spin–orbit coupling, but for the values that name the coupling", "program": "dft", "known_error": "In our tests on ten halides of Tl or Pb, HSE06 without spin–orbit coupling missed the measured gap by 0.3 eV on average, either way."}, "notes": ["HSE06's band edges were sought on its k-mesh, at points where the ground state's bands lie at or near their edges, and where its own levels pointed to a narrower gap. So a place that symmetry doesn't fix is usually taken from those bands, and is only rough.", "The change that spin–orbit coupling makes to the gap is from HSE06 made self-consistent with it.", "In our tests on five halides of Tl or Pb, HSE06's gap with the coupling was 0.4 to 1.0 eV narrower than the measured one.", "Coordinates of k are in the reciprocal axes of the conventional cell."], "values": {"band_gap_eV": 4.7, "gap_type": "direct", "valence_top_at": "near k = (0.45, 0, 0.99)", "conduction_bottom_at": "near k = (0.45, 0, 0.99)", "least_direct_gap_eV": 4.7, "band_gap_with_spin_orbit_eV": 4.49, "least_direct_gap_with_spin_orbit_eV": 4.49}, "structure": {"cell": {"a": 4.001, "c": 14.271}, "sites": [["Tl", "4e", 0, 0, 0.3493], ["Mg", "2a", 0, 0, 0], ["F", "4c", 0, 0.5, 0], ["F", "4e", 0, 0, 0.1385]], "relaxed_in": "r²SCAN", "starting_structure": "a calculated one, made by putting other elements into a structure from the Materials Project or the Crystallography Open Database and relaxing it with the learned potential PET-OMat"}, "ground_state": {"method": "r²SCAN", "program": "dft", "energy_above_hull_meV_per_atom": 0, "band_gap_eV": 4.04, "band_gap_with_spin_orbit_eV": 3.82, "magnetic_order": "none"}, "run_times": {"this_property": ["HSE06 single point with band energies, 2 runs (7 atoms): 7 s (32 k-points, bands at 1 k-point) and 9 s (75 k-points, bands at 2 k-points) on 16 vCPUs (Intel Xeon).", "HSE06+SOC single point with band energies (7 atoms, 32 k-points, bands at 1 k-point): 11 s on 16 vCPUs (AMD EPYC).", "Together these used 7.2 vCPU-minutes."]}}